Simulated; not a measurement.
{"formula": "RbKMn2Br6", "space_group": "C2/c", "property": "altermagnetism and spin splitting", "method": {"name": "r²SCAN+U+rVV10 (U = 1.7 eV on Mn)", "program": "dft", "known_error": "Its classing of a given order agreed with a second analysis for all 137 antiferromagnets in our tests, so it is as sure as the calculated order and structure."}, "notes": ["The remaining notes are on the crystal's structure and ground state.", "In our tests on five chlorides and bromides, the gap in r²SCAN with a U was up to 1.5 eV too narrow.", "r²SCAN+U+rVV10 can choose the wrong magnetic order, or give one to a crystal that really has none."], "caution": "Some of these results are doubtful; see the notes after them.", "values": {"is_altermagnet": false, "largest_spin_moment_within_a_sphere_μB": 4.4, "best_other_order_less_best_altermagnet_meV_per_magnetic_atom": -0.2}, "structure": {"cell": {"a": 14.901, "b": 12.437, "c": 7.825, "beta": 105.47}, "sites": [["Rb", "4e", 0, 0.1782, 0.25], ["K", "4e", 0, 0.6026, 0.25], ["Mn", "8f", 0.2146, 0.0924, 0.741], ["Br", "8f", 0.1142, 0.4038, 0.1532], ["Br", "8f", 0.1359, 0.0418, -0.0093], ["Br", "8f", 0.1556, 0.2713, 0.6308]], "relaxed_in": "r²SCAN+U+rVV10 (U = 1.7 eV on Mn)", "starting_structure": "a calculated one from the Alexandria database"}, "ground_state": {"method": "r²SCAN+U+rVV10", "program": "dft", "energy_above_hull_meV_per_atom": 75, "magnetic_order": "antiferromagnetic"}, "notes_on_the_results": {"notes": ["In the calculated order, spins are opposed in all of the Mn–Mn pairs at 4.54 Å and in all at 5.53 Å. The real crystal's pattern can be another.", "It isn't an altermagnet, since an inversion takes one spin's atoms to the other's, which makes the two spins' bands the same at every k-point. Of the orders that were searched, the best altermagnet lies within 0.5 meV per Mn of it, which is too close to rank. That compares the best order of each sort on the structure and k-points of the search's rougher runs, and so leaves out what each gains by relaxing."]}}